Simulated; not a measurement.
{"formula": "Mg2Ni6B", "space_group": "Fm-3m", "property": "optical response and colour of a metal", "method": {"name": "r²SCAN", "program": "dft", "known_error": "In our tests on 21 metals, its reflectance near 633 nm missed the measured one by 4 percentage points in the median, but by 19 to 28 in copper, TiN and AuAl₂, and in an earlier test by 38 in VN."}, "notes": ["The spectrum is that of independent particles, without local fields or spin–orbit coupling. The free electrons' damping isn't calculated, but taken as 0.1 eV. The transitions between bands are smeared by 0.1 eV, and their lifetimes, which would smooth peaks and dips, are left out.", "A reflectance is a flat surface's at normal incidence, and the colour is that of its mirror reflection in daylight. They and ε are means over polarisations. The film is free-standing and has that mean ε, and the sunlight is AM1.5G. The sphere is far smaller than the wavelength, and a value for a range is a mean over photon energy.", "These are the figures of the magnetic order that is given, and can change much with that order. The plasma energy and colour can be far off if the moments are false.", "The lowest plasmon is taken as the first energy at which ε₁ rises through zero with an ε₂ under 2, or under 5 if that zero is sharp. The strongest peak of energy loss can lie far higher. Over 8 eV ε₁ often grazes zero, so the plasmon can be many eV wide, and another zero could have counted. Its energy hasn't been tested against measurement."], "caution": "The crystal's structure or ground state is in some doubt; see the notes after the results.", "structure": {"cell": {"a": 7.384}, "sites": [["Mg", "8c", 0.25, 0.25, 0.25], ["Ni", "24e", 0.2618, 0, 0], ["B", "4a", 0, 0, 0]], "relaxed_in": "r²SCAN", "starting_structure": "a calculated one from the Alexandria database"}, "values": {"unscreened_plasma_energy_of_free_electrons_eV": 3.01, "lowest_plasmon_eV": 16.32, "interband_onset_eV": null, "reflectance_percent": {"450 nm": 50, "550 nm": 58, "633 nm": 60, "650 nm": 61}, "permittivity_at_633_nm": {"ε1": -6.5, "ε2": 17}, "interband_ε2": {"0.5 eV": 41, "0.75 eV": 63, "1 eV": 78, "1.25 eV": 46, "1.5 eV": 26, "2 eV": 17, "3 eV": 8.4, "5 eV": 7.7}, "plasmonic_quality_−ε1/ε2_at_633_nm": 0.39, "colour_CIELAB": {"L*": 81, "a*": -1, "b*": 7, "C*": 7}, "sunlight_absorbed_by_an_opaque_piece_percent": 37, "daylight_through_a_10_nm_film_percent": 29, "absorption_of_a_small_sphere_in_water_um2_per_um3": {"400 to 700 nm": 23, "700 to 1350 nm": 3.9}, "mean_interband_ε2_from_800_to_2500_nm": 55}, "ground_state": {"method": "r²SCAN", "program": "dft", "energy_above_hull_meV_per_atom": 8, "magnetic_order": "ferromagnetic", "kind_of_order_is_decided_in_this_method": false}, "notes_on_the_results": {"notes": ["The mean ε₁ first rises through zero at 0.39 eV, but with an ε₂ of 45 that is too damped to count as a plasmon. The lowest zero that is sharp, or has little loss, is the plasmon at 16.32 eV.", "Up to 8 eV, the mean ε₂ of the transitions between bands has a local peak of 77 at 1.0 eV. It is already over 1 at 0.3 eV, the lowest energy that is looked at, so no onset is given. A clear window, in which it stays under 1 just above the plasmon, is looked for only where the plasmon lies under 5 eV.", "The absorption of a small sphere of it in water has no strong, clear peak between 0.5 and 5 eV, but rises to 64 μm² per μm³ by 5 eV. The sphere's plasmon needs ε₁ near −3.5 and a small ε₂.", "The remaining notes are on the crystal's structure and ground state.", "The magnetic order is undecided, since the lowest states are too close to rank with confidence. DFT often gives a metal weak moments that the real one lacks, so this one's may not be real."]}, "run_times": {"this_property": ["r²SCAN single point with independent-particle optics (9 atoms, 1,024 k-points, 131 bands, k·p interpolation between the k-points, spin-polarised): 1.7 min on 4 vCPUs (AMD EPYC)."]}}